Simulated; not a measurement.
{"formula": "Co3Mn5O16", "space_group": "Cm", "property": "magnetic ordering temperature, exchange couplings and magnons", "method": {"name": "r²SCAN+U (U = 2.3 eV on Co and 1.7 eV on Mn) fit to collinear orders' energies, with a classical Monte Carlo", "program": "The DFT code and UppASD 6.0.2", "known_error": "On oxides and fluorides with a U it was mostly too low, and came within a quarter of the measured ordering temperature for 7 of 9 in our first test but only 1 of 11 in a second, where it gave 0.1 to 2 times the measured one, and it was far too high for a ferromagnetic iodide."}, "notes": ["These values belong to the calculated collinear order, which may well not be the real one, and another order would have others.", "The Curie–Weiss temperature is much rougher than an ordering temperature, and can have the wrong sign where couplings compete.", "A coupling's neighbours are the number of such pairs that an atom of its first site has, on average.", "With a U the couplings and magnons may still be too strong. Classical spins order too low, which can hide that in the temperature.", "An element's sites are numbered as they come in the structure.", "The remaining notes are on the crystal's structure and ground state.", "In our tests on oxides, the gap in r²SCAN with a U missed measured ones by 0.5 eV on average, and was about as often too wide as too narrow.", "r²SCAN+U can choose the wrong magnetic order, or give one to a crystal that really has none."], "caution": "Some of these results are doubtful; see the notes after them.", "structure": {"cell": {"a": 9.689, "b": 5.611, "c": 8.643, "beta": 90.84}, "sites": [["Co", "2a", 0, 0, 0], ["Co", "4b", 0.0829, 0.2509, 0.4989], ["Mn", "2a", 0.3337, 0, 0.4943], ["Mn", "2a", 0.5001, 0, 0.224], ["Mn", "2a", 0.8333, 0, 0.7216], ["Mn", "4b", 0.2505, 0.2509, 0.9951], ["O", "2a", 0.0016, 0, 0.6021], ["O", "2a", 0.1652, 0, 0.3876], ["O", "2a", 0.1658, 0, 0.8871], ["O", "2a", 0.334, 0, 0.1081], ["O", "2a", 0.4996, 0, 0.6076], ["O", "2a", 0.6467, 0, 0.3727], ["O", "2a", 0.6858, 0, 0.8638], ["O", "2a", 0.8329, 0, 0.1076], ["O", "4b", 0.0827, 0.2486, 0.1058], ["O", "4b", 0.2488, 0.2503, 0.6059], ["O", "4b", 0.409, 0.2814, 0.8679], ["O", "4b", 0.428, 0.2224, 0.3668]], "relaxed_in": "r²SCAN+U (U = 2.3 eV on Co and 1.7 eV on Mn)", "starting_structure": "a calculated one from the Materials Project"}, "values": {"curie_temperature_K": null, "mean_field_temperature_K": null, "curie_weiss_temperature_K": -43, "model_keeps_the_order": null, "magnon_bandwidth_meV": null, "mean_spins_with_what_they_induce_μB": {"Co1": 1.0, "Co2": 1.0, "Mn1": 3.0, "Mn2": 3.0, "Mn3": 3.0, "Mn4": 3.0}, "chief_couplings": [{"pair": "Co2–Mn1", "distance_Å": 2.79, "neighbours": 1, "spins": "parallel", "J_meV": 3.0}, {"pair": "Co1–Mn4", "distance_Å": 2.79, "neighbours": 2, "spins": "parallel", "J_meV": 2.3}, {"pair": "Co1–Mn4", "distance_Å": 2.81, "neighbours": 2, "spins": "parallel", "J_meV": -6.2}, {"pair": "Mn4–Mn4", "distance_Å": 2.8, "neighbours": 1, "spins": "parallel", "J_meV": 8.7}, {"pair": "Co2–Co2", "distance_Å": 2.82, "neighbours": 1, "spins": "parallel", "J_meV": -5.2}, {"pair": "Mn1–Mn2", "distance_Å": 2.86, "neighbours": 1, "spins": "parallel", "J_meV": 3.5}, {"pair": "Co2–Mn2", "distance_Å": 2.86, "neighbours": 1, "spins": "parallel", "J_meV": 3.0}, {"pair": "Mn3–Mn4", "distance_Å": 2.87, "neighbours": 2, "spins": "parallel", "J_meV": 2.6}, {"pair": "Co1–Mn3", "distance_Å": 2.88, "neighbours": 1, "spins": "parallel", "J_meV": 2.7}, {"pair": "Co2–Mn3", "distance_Å": 3.38, "neighbours": 1, "spins": "opposed", "J_meV": -12.6}, {"pair": "Co2–Mn3", "distance_Å": 3.42, "neighbours": 1, "spins": "opposed", "J_meV": -8.2}, {"pair": "Mn2–Mn4", "distance_Å": 3.41, "neighbours": 2, "spins": "opposed", "J_meV": -6.5}, {"pair": "Mn2–Mn4", "distance_Å": 3.45, "neighbours": 2, "spins": "opposed", "J_meV": -3.1}, {"pair": "Co1–Mn2", "distance_Å": 3.41, "neighbours": 2, "spins": "opposed", "J_meV": -12.4}, {"pair": "Mn1–Mn3", "distance_Å": 3.43, "neighbours": 2, "spins": "opposed", "J_meV": -3.8}]}, "ground_state": {"method": "r²SCAN+U", "program": "dft", "energy_above_hull_meV_per_atom": 99, "magnetic_order": "ferrimagnetic"}, "notes_on_the_results": {"notes": ["The couplings are from the energies of collinear orders, with the relaxed crystal held. 28 runs were made, in cells of up to 48 atoms, of which 2 are left out, for moments that changed their sizes or directions. The k-meshes have 24 to 48 points.", "They are fitted to E = −Σ J e·e over pairs of unit vectors, so a positive J favours parallel spins. There are 18 couplings, out to 3.4 Å, which take in those of longer bonds. Of the couplings, 3 are too small to tell from none, and taken as none. The fit misses the energies by 0.65 meV per spin, where those energies span 27 meV per spin. So large a misfit could hide weak couplings that matter, so the results are rough.", "All of one atom's couplings add up to: Co1 +19.6, Co2 +21.6, Mn1 +17.1, Mn2 +53.5, Mn3 +57.2, Mn4 +17.1 meV. In such a sum each counts as positive where it favours this order. In the model, parallel spins lie 23 meV per spin above this order, with the structure held.", "Cooled in UppASD, the model ends in a spiral or canted state, 0.50 meV per spin below this order. That gain is 3.5% of the cooled state's energy. In that state the Co1–Mn4 pairs at 2.81 Å that are parallel in this order have a mean cosine of −0.35, and the Mn2–Mn4 pairs at 3.45 Å that are opposed in this order have a mean cosine of 0.00. The gain is under twice what the fit misses its own energies by, so it doesn't show which state is really lower.", "In a classical Monte Carlo (UppASD) the cooled state orders at 61 K, against 128 K in mean field. Since that state isn't the collinear order that was calculated, neither of its temperatures is given as a value. In a ferrimagnet the Curie–Weiss temperature describes only the susceptibility far above the transition, and says little about the transition itself.", "With the same couplings, quantum spins that all had one S would have mean-field and Curie–Weiss temperatures (S + 1)/S times as large as these classical ones. But the model's moments differ in size, and if the real spins do too, no such factor holds."]}, "run_times": {"this_property": ["r²SCAN+U single point, 28 runs (spin-polarised): from 10 s (24 atoms, 48 k-points) to 45 s (48 atoms, 24 k-points) on 16 vCPUs (AMD EPYC), summing to 11 min.", "UppASD, classical Heisenberg Monte Carlo temperature scan with the model's ground state (8 spins and 26 couplings per cell, supercells of some thousands of spins): 33 s on 16 vCPUs (AMD EPYC).", "Together these used 3.1 vCPU-hours."]}}